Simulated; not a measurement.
{"material": "amorphous SiO₂/largely crystalline HfO₂ with an oxide layer of V, at 3.6×10¹⁴ cations/cm²", "family": "thinner and thicker dipole layers between amorphous silica and largely crystalline hafnia", "design": {"dopant": "V", "codopant": null, "share": 50, "cations": 4}, "added_cations_1e14_per_cm2": {"V": 3.63}, "method": "Learned potentials made this structure. NEP89 quenched the two films, and PET-MAD relaxed them, and then, with every mass set to 25 u, melted the middle of the stack at 5000 K, held it at 3200 K for 4.5 ps, cooled it to 1400 K in 9 ps and then to 100 K, and relaxed it. r²SCAN at 500 eV (PAW, Γ point, dipole correction) then relaxed it for up to 12 steps, towards 0.12 eV/Å. Atoms tagged 0 stayed where the potentials put them, and those tagged 2 moved as one body. The undoped stacks' and crystalline oxides' values were calculated beforehand in the DFT code, with the same PAW files. A threshold shift is the vacuum step of a blank, which is the same stack with a layer of HfO₂, less this stack's. The blank's layer has as many cations as this one. What HSE06 adds to the blank is taken from a blank with eight. No cell was tested for whether bonds still join the silica to the hafnia.", "check_against_measurements": "At this dose the method failed its check. With La, Al and Y, mean shifts from the blank were 0.165 V off, where predicting no shift gives 0.166, though the three came out in the measured order. From the stack with no layer, which wasn't the check's zero, they were 0.05 V off. The measured values were interpolated or scaled from other doses, and the other elements and quantities are unchecked at this one. No measured shift was compared for V.", "limits": "There is no silicon channel, gate metal or fixed charge, and the layer was put at the interface by hand. The potentials have no explicit long-range electrostatics. PET-MAD's energies favour large dipoles more than r²SCAN's do, so it probably exaggerates differences between layers. The slab's free faces can set its gap. The melt's height is fixed by an assumed volume for each oxide, which the added thickness mostly repeats.", "note": "This is one small glass. Its step scatters from glass to glass by 0.6 to 1.2 V, depending on the layer, so only the mean of many is a prediction. A state's shares are as the DFT code divides it among the atoms, and another division would give other shares.", "zero_of_the_shifts": "The blank only adds HfO₂ to HfO₂, which should shift nothing, yet its vacuum step lies 0.21 ± 0.05 V from that of the stack with no layer, for an unknown cause. So the zero of these shifts is unsure by about that much, and those from the blank were mostly more negative than the measured ones. This layer's mean shift is negative from the blank and positive from the stack with no layer, so the calculation doesn't show which way it moves a threshold.", "threshold_shift_of_all_cells_V": {"mean": -0.183, "standard_error": 0.064, "cells": 127, "mean_from_the_stack_with_no_layer": 0.032}, "r2SCAN": {"vacuum_step_hafnia_less_silica_eV": -1.125, "slab_gap_eV": 2.259, "highest_filled_state_shares": {"Si": 0.0, "O": 0.95, "Hf": 0.05, "V": 0.0}, "lowest_empty_state_shares": {"Si": 0.0, "O": 0.23, "Hf": 0.04, "V": 0.74}, "threshold_shift_V": -0.037, "largest_force_left_eV_per_angstrom": 0.045, "dopants": {"V": {"effective_coordination_number": 3.94, "oxygen_bond_angstrom": 1.743, "share_of_its_oxygens_on_Si": 0.28, "share_of_its_oxygens_on_Hf": 0.61}}, "Si_O_Si_bridges": 44, "oxygens_on_one_Si": 8, "O_O_bonds": 0}, "structure_from_the_learned_potentials": {"cell_angstrom": [10.5, 10.5, 28.0], "elements": "Si Si O O Si O O Si O Si Si Si O O O O Si Si O O O O Si O O O O O Si O Si O O O O O Si O Si O Si O O O O O O O O O Si O Si Si Si Si O Si O O O O O Si Si O O O O O O Si O Hf O Hf O O O O O O O O O Hf O Hf Hf O O O O O O Hf Hf O Hf Hf O O O O O O Hf Hf O Hf Hf Hf O O Hf O Hf O O Hf O Hf O O Hf Hf O Hf O O O O O O Hf O O O O Hf O Hf O O V V O O O O O V O V O O O O", "tags": "01100001000110100010110101011010010101101011100000010111000111101101010122212111112121121221121211112112222111212221222222221211222111221122111111111111111111", "positions_angstrom": [[4.136, 7.156, 6.254], [6.933, 9.646, 12.208], [6.258, 2.751, 9.92], [8.192, 3.64, 8.572], [0.783, 10.255, 5.906], [3.46, 0.611, 8.938], [5.888, 6.121, 8.472], [4.132, 5.99, 11.431], [10.328, 5.417, 7.85], [1.398, 2.364, 6.399], [1.23, 7.497, 5.825], [5.0, 7.864, 13.638], [1.012, 7.14, 12.633], [1.045, 3.868, 5.975], [7.914, 9.41, 16.755], [9.166, 0.664, 8.771], [3.33, 0.616, 7.33], [4.938, 7.411, 8.869], [9.92, 5.937, 15.013], [4.761, 0.127, 6.791], [4.264, 1.088, 14.057], [7.397, 7.043, 15.246], [5.347, 4.935, 7.45], [3.075, 0.506, 11.653], [4.253, 4.158, 8.359], [6.406, 8.346, 13.038], [7.31, 9.97, 7.007], [1.09, 6.473, 9.959], [8.989, 8.179, 10.729], [4.71, 5.647, 6.134], [7.873, 3.201, 10.049], [0.608, 2.029, 7.78], [0.932, 1.259, 5.27], [1.151, 1.313, 10.141], [3.703, 7.352, 7.812], [5.009, 4.759, 10.904], [5.804, 9.42, 7.075], [3.529, 2.696, 10.38], [8.82, 5.288, 11.998], [8.168, 1.87, 6.625], [10.338, 1.684, 9.256], [9.794, 10.191, 6.502], [7.659, 9.126, 10.839], [5.615, 0.054, 11.895], [2.632, 5.404, 11.612], [0.265, 6.257, 5.381], [1.03, 7.616, 7.454], [5.348, 8.243, 6.007], [2.071, 10.156, 6.924], [5.714, 8.797, 8.579], [7.937, 3.423, 6.998], [9.339, 2.461, 10.347], [8.584, 0.428, 7.249], [2.773, 1.273, 10.257], [4.792, 3.552, 9.852], [1.134, 5.976, 11.512], [6.418, 3.913, 6.822], [10.377, 4.962, 6.288], [2.784, 7.264, 5.397], [4.359, 7.235, 10.378], [10.107, 9.053, 11.574], [7.872, 4.461, 11.014], [5.662, 3.06, 15.465], [0.256, 6.779, 8.619], [4.221, 0.144, 12.713], [8.679, 6.861, 11.626], [2.973, 2.084, 6.701], [9.498, 7.714, 9.241], [0.846, 8.879, 5.054], [10.414, 4.938, 11.811], [8.918, 4.305, 6.044], [5.218, 1.527, 15.346], [3.8, 0.236, 22.881], [10.42, 7.234, 21.418], [6.286, 1.984, 21.118], [8.872, 5.525, 18.77], [6.284, 5.483, 21.125], [4.92, 7.183, 19.321], [10.133, 7.287, 19.271], [6.405, 0.373, 15.402], [1.629, 0.058, 16.084], [1.351, 9.726, 13.602], [1.035, 8.982, 21.126], [5.282, 5.587, 17.28], [1.032, 5.484, 21.131], [1.157, 7.197, 17.465], [10.175, 3.704, 19.312], [2.507, 1.985, 22.51], [6.259, 7.281, 16.875], [9.048, 3.733, 22.886], [9.009, 1.989, 20.922], [3.899, 9.114, 13.299], [2.3, 0.154, 18.746], [3.762, 1.991, 20.926], [8.136, 4.932, 13.421], [10.42, 3.734, 21.415], [3.571, 1.943, 18.734], [4.613, 1.232, 16.881], [1.1, 3.804, 17.83], [8.794, 1.989, 18.841], [6.285, 8.983, 21.122], [10.173, 0.294, 19.27], [7.85, 10.5, 13.213], [3.76, 8.982, 20.929], [3.798, 3.733, 22.884], [9.006, 5.483, 20.93], [2.506, 5.482, 22.514], [3.761, 8.841, 18.853], [7.946, 4.82, 16.586], [9.034, 9.024, 18.707], [2.506, 8.982, 22.513], [6.364, 0.151, 17.593], [9.048, 0.236, 22.876], [9.047, 7.234, 22.888], [7.755, 8.982, 22.51], [10.401, 5.505, 17.495], [10.423, 0.234, 21.409], [6.607, 3.732, 22.936], [3.757, 5.483, 20.928], [7.757, 1.985, 22.506], [3.797, 7.233, 22.883], [5.173, 0.234, 21.412], [6.61, 0.236, 22.936], [1.357, 3.732, 22.942], [3.69, 5.51, 18.77], [7.755, 5.482, 22.513], [2.363, 5.384, 17.238], [6.342, 3.755, 17.299], [1.36, 0.235, 22.936], [1.357, 7.236, 22.946], [6.607, 7.234, 22.938], [4.884, 0.274, 19.251], [2.85, 8.504, 17.124], [1.341, 7.625, 15.366], [5.169, 3.733, 21.41], [9.009, 8.98, 20.928], [2.471, 3.77, 19.258], [0.179, 9.15, 17.526], [1.035, 1.986, 21.122], [5.17, 7.232, 21.412], [4.942, 3.538, 18.885], [2.656, 8.955, 15.224], [2.405, 7.169, 19.092], [7.314, 1.962, 17.417], [0.213, 8.628, 13.191], [0.986, 0.477, 17.585], [9.224, 0.8, 15.287], [7.675, 3.886, 18.95], [7.71, 0.112, 19.093], [5.348, 8.916, 17.524], [4.577, 6.512, 12.888], [8.376, 5.621, 15.036], [9.394, 8.788, 14.297], [8.255, 10.13, 14.971], [10.326, 1.945, 17.442], [4.711, 7.818, 15.216], [2.197, 2.19, 17.3], [7.754, 7.196, 18.281]]}, "structure_after_r2SCAN": {"cell_angstrom": [10.5, 10.5, 28.0], "elements": "Si Si O O Si O O Si O Si Si Si O O O O Si Si O O O O Si O O O O O Si O Si O O O O O Si O Si O Si O O O O O O O O O Si O Si Si Si Si O Si O O O O O Si Si O O O O O O Si O Hf O Hf O O O O O O O O O Hf O Hf Hf O O O O O O Hf Hf O Hf Hf O O O O O O Hf Hf O Hf Hf Hf O O Hf O Hf O O Hf O Hf O O Hf Hf O Hf O O O O O O Hf O O O O Hf O Hf O O V V O O O O O V O V O O O O", "tags": "01100001000110100010110101011010010101101011100000010111000111101101010122212111112121121221121211112112222111212221222222221211222111221122111111111111111111", "positions_angstrom": [[4.136, 7.156, 6.254], [7.11, 9.705, 12.094], [6.282, 2.744, 9.928], [8.192, 3.64, 8.572], [0.783, 10.255, 5.906], [3.46, 0.611, 8.938], [5.888, 6.121, 8.472], [4.221, 5.995, 11.418], [10.328, 5.417, 7.85], [1.398, 2.364, 6.399], [1.23, 7.497, 5.825], [5.21, 7.91, 13.55], [1.121, 7.1, 12.578], [1.045, 3.868, 5.975], [8.354, 9.542, 16.579], [9.166, 0.664, 8.771], [3.33, 0.616, 7.33], [4.938, 7.411, 8.869], [9.975, 6.356, 14.926], [4.761, 0.127, 6.791], [4.606, 1.2, 13.936], [7.417, 7.107, 15.128], [5.347, 4.935, 7.45], [3.223, 0.572, 11.64], [4.253, 4.158, 8.359], [6.601, 8.412, 12.942], [7.31, 9.97, 7.007], [1.144, 6.469, 9.922], [9.086, 8.167, 10.691], [4.71, 5.647, 6.134], [7.896, 3.205, 10.053], [0.608, 2.029, 7.78], [0.932, 1.259, 5.27], [1.179, 1.318, 10.148], [3.703, 7.352, 7.812], [5.092, 4.768, 10.877], [5.804, 9.42, 7.075], [3.537, 2.737, 10.355], [8.945, 5.273, 11.957], [8.168, 1.87, 6.625], [10.355, 1.67, 9.259], [9.794, 10.191, 6.502], [7.779, 9.124, 10.73], [5.811, 0.128, 11.757], [2.733, 5.386, 11.588], [0.265, 6.257, 5.381], [1.03, 7.616, 7.454], [5.348, 8.243, 6.007], [2.071, 10.156, 6.924], [5.714, 8.797, 8.579], [7.937, 3.423, 6.998], [9.355, 2.452, 10.342], [8.584, 0.428, 7.249], [2.807, 1.3, 10.256], [4.824, 3.558, 9.844], [1.234, 5.94, 11.458], [6.418, 3.913, 6.822], [10.377, 4.962, 6.288], [2.784, 7.264, 5.397], [4.372, 7.248, 10.372], [10.256, 9.036, 11.458], [7.933, 4.473, 11.012], [6.162, 3.159, 15.235], [0.256, 6.779, 8.619], [4.446, 0.229, 12.617], [8.809, 6.855, 11.61], [2.973, 2.084, 6.701], [9.509, 7.689, 9.194], [0.846, 8.879, 5.054], [10.523, 4.891, 11.736], [8.918, 4.305, 6.044], [5.633, 1.654, 15.162], [4.283, 0.253, 22.658], [10.903, 7.251, 21.195], [6.769, 2.002, 20.895], [9.293, 5.545, 18.539], [6.766, 5.5, 20.902], [5.404, 7.227, 19.012], [10.581, 7.283, 19.024], [6.758, 0.448, 15.229], [1.988, 0.1, 15.88], [1.585, 9.682, 13.444], [1.518, 8.999, 20.902], [5.583, 5.525, 17.102], [1.515, 5.502, 20.908], [1.542, 7.198, 17.319], [10.633, 3.725, 19.082], [2.99, 2.002, 22.287], [6.523, 7.276, 16.924], [9.531, 3.75, 22.663], [9.492, 2.006, 20.699], [4.145, 9.192, 13.179], [2.765, 0.19, 18.56], [4.245, 2.008, 20.703], [8.371, 4.916, 13.422], [10.902, 3.751, 21.192], [3.999, 1.969, 18.557], [5.104, 1.46, 16.75], [1.527, 3.82, 17.595], [9.247, 2.02, 18.634], [6.768, 9.0, 20.899], [10.648, 0.341, 19.049], [8.107, 10.543, 13.026], [4.243, 8.999, 20.706], [4.281, 3.751, 22.661], [9.489, 5.5, 20.706], [2.989, 5.5, 22.291], [4.147, 8.915, 18.635], [8.237, 5.01, 16.546], [9.45, 9.063, 18.492], [2.988, 9.0, 22.29], [6.796, 0.223, 17.425], [9.531, 0.254, 22.653], [9.53, 7.251, 22.665], [8.238, 8.999, 22.287], [10.777, 5.481, 17.225], [10.906, 0.251, 21.186], [7.09, 3.75, 22.712], [4.24, 5.5, 20.705], [8.24, 2.002, 22.283], [4.28, 7.25, 22.66], [5.656, 0.252, 21.188], [7.092, 0.253, 22.713], [1.84, 3.749, 22.719], [4.077, 5.526, 18.582], [8.238, 5.5, 22.29], [2.748, 5.418, 17.058], [6.726, 3.746, 17.172], [1.843, 0.252, 22.713], [1.84, 7.253, 22.722], [7.09, 7.252, 22.715], [5.342, 0.314, 19.05], [3.165, 8.562, 16.971], [1.659, 7.559, 15.245], [5.652, 3.751, 21.187], [9.492, 8.997, 20.704], [2.905, 3.787, 19.033], [0.583, 9.188, 17.342], [1.518, 2.003, 20.899], [5.652, 7.249, 21.189], [5.407, 3.557, 18.788], [2.915, 8.925, 15.056], [2.856, 7.19, 18.932], [7.786, 2.004, 17.204], [0.398, 8.633, 13.064], [1.403, 0.52, 17.396], [9.558, 0.924, 14.996], [8.12, 3.888, 18.778], [8.155, 0.162, 18.918], [5.702, 9.031, 17.278], [4.746, 6.549, 12.83], [8.515, 5.788, 14.951], [9.616, 8.836, 14.187], [8.561, 10.248, 14.795], [10.73, 1.946, 17.187], [4.851, 7.858, 15.103], [2.603, 2.181, 17.125], [8.166, 7.278, 18.137]]}, "run_times": ["melt and quench of 2 cells with the learned potential PET-MAD, 64 runs (158 atoms): 4,164 to 5,514 s each on 4 vCPUs (AMD EPYC).", "r²SCAN relaxation, 128 runs (158 atoms): 107 to 878 s each on 16 vCPUs (AMD EPYC, Intel Xeon).", "HSE06 single point, 4 runs (158 atoms): 490 to 1,251 s each on 16 vCPUs (AMD EPYC, Intel Xeon)."]}